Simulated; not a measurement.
{"material": "amorphous As₁₁Se₄₈Te₃₀S₁₁", "family": "infrared chalcogenide glasses", "design": {"base": "Se", "second": "Te", "second_percent": 30, "third": "S", "third_percent": 11, "fourth": "As", "fourth_percent": 11}, "nominal_atomic_percent": {"As": 11.0, "S": 11.0, "Se": 48.0, "Te": 30.0}, "method": "One cell of this glass. A learned potential (a NEP) made a melt of about 100 atoms at 1400 K. The DFT code then cooled it on r²SCAN+rVV10's own forces, from 1200 to 300 K at 14 K/ps under 0.3 GPa, at Γ, with large-core PAW datasets, a cutoff of 300 eV, a smearing of 0.15 eV, steps of 7 fs and a loose convergence of the electrons. It then relaxed the atoms and the volume at 0 K, with its usual datasets. One cell's values scatter about the glass's. The load was chosen to bring six trial glasses near their measured densities when a learned potential cooled them. So fast a quench leaves more disorder than a real glass has, and the composition may really crystallise or unmix. The DFT code calculated the cells in r²SCAN+rVV10 at Γ, without spin. A cell counts as relaxed if no force is over 0.15 eV/Å. A learned potential proposes how the ions follow a strain or a field, and directions in which it slides are pinned. That can leave one cell's modulus a fifth too high. The moduli are Voigt's averages, an upper bound. Neighbours are counted within 0.4 Å of the sum of their covalent radii but not across four-membered rings, and their means are over the atoms. The mean bond length averages each kind of bond's median. The formation energy is from the elements' crystals, in the same build and at the same cutoff but on their own k-meshes, with no correction. The electrons' responses are plain r²SCAN's. ε∞ and the Born charges are by perturbation theory, on a shifted 2×2×2 mesh. The spectrum is the DFT code's, of independent electrons on a 2×2×2 mesh, with the empty bands raised by HSE06's shift. Tauc's line is fitted where α is 100,000 to 400,000 per cm. The index is at 1550 nm, from that spectrum alone. The index leaves out the defects' absorption, below the Tauc gap or under 0.25 eV in r²SCAN. From that cut up to the foot of the range of Tauc's fit, or to 0.2 eV above the cut if that is higher, ε₂ is capped by a curve of Tauc's form, (1 − cut/E)², which is scaled to meet the spectrum there, so that ε₂ falls to zero with no step. That shape is a choice. The cut, and the share of ε₂ that the cap keeps, are the whole glass's. A nearly gapless cell's index can be a fifth from the others'. In plain r²SCAN this cell's gap is 1.04 eV at Γ, but 0.99 eV on the spectrum's mesh, so a gap at Γ overstates its band gap.", "check_against_measurements": "None of these values has been checked against measurements.", "atoms_in_the_cell": {"As": 10, "S": 11, "Se": 47, "Te": 29}, "density_g_per_cm3": 4.429, "youngs_modulus_gpa": null, "mean_coordination": 2.144, "mean_bond_length_angstrom": 2.471, "formation_energy_ev_per_atom": 0.067, "static_dielectric_constant": 11.563, "refractive_index": 2.955, "tauc_gap_ev": null, "bulk_modulus_gpa": null, "shear_modulus_gpa": null, "electronic_dielectric_constant": 8.662, "hse06_gap_between_levels_at_gamma_ev": 1.473, "failures": [], "structure_relaxed_by_dft": {"cubic_cell_side_angstrom": 14.723, "positions_angstrom": {"As": [[8.668, 3.029, 13.618], [8.16, 8.667, 5.135], [10.976, 14.161, 6.309], [5.132, 12.877, 13.485], [1.949, 14.182, 12.743], [6.811, 9.844, 13.43], [9.289, 7.899, 13.579], [9.92, 5.364, 6.848], [12.832, 10.608, 2.663], [1.055, 12.667, 2.969]], "S": [[8.406, 3.854, 5.965], [12.553, 7.567, 8.303], [5.884, 0.287, 12.992], [1.381, 2.088, 3.068], [1.006, 11.912, 0.811], [11.508, 10.467, 14.656], [13.397, 7.064, 1.42], [6.102, 1.06, 3.018], [0.122, 10.247, 8.4], [14.198, 1.969, 12.495], [3.143, 5.351, 13.665]], "Se": [[6.573, 6.428, 8.599], [8.899, 6.335, 8.82], [11.601, 3.373, 2.939], [14.271, 1.065, 5.807], [6.512, 3.376, 0.07], [7.682, 8.253, 11.773], [3.298, 11.911, 3.654], [8.39, 8.948, 2.75], [0.365, 9.808, 0.69], [4.486, 0.595, 1.488], [0.97, 2.741, 11.106], [6.591, 13.992, 4.162], [6.3, 12.472, 0.849], [10.184, 14.516, 2.311], [1.855, 13.543, 7.644], [3.484, 7.52, 9.511], [4.991, 13.736, 5.88], [8.196, 4.299, 11.621], [8.234, 5.402, 2.761], [6.569, 11.72, 11.918], [12.405, 13.161, 7.95], [10.707, 6.121, 12.75], [9.909, 13.967, 14.717], [11.136, 11.106, 4.344], [14.025, 11.488, 11.956], [4.549, 9.083, 13.635], [2.27, 8.474, 1.248], [8.964, 13.028, 9.17], [2.811, 1.699, 12.265], [5.917, 7.755, 5.264], [6.92, 4.855, 4.729], [12.596, 14.637, 4.587], [14.665, 10.919, 4.203], [6.414, 0.265, 10.841], [14.339, 14.513, 12.01], [4.38, 9.645, 9.887], [2.716, 12.893, 10.853], [13.24, 4.269, 9.878], [1.573, 14.626, 5.562], [10.351, 9.909, 12.79], [12.266, 8.244, 2.925], [10.178, 4.705, 14.564], [9.97, 6.991, 5.145], [11.7, 8.323, 10.23], [10.866, 1.243, 10.984], [10.769, 11.607, 8.629], [11.142, 1.755, 7.043]], "Te": [[5.003, 6.541, 12.594], [6.067, 0.783, 7.423], [5.693, 3.755, 11.626], [0.288, 6.119, 10.61], [6.428, 10.071, 8.421], [13.949, 4.243, 7.458], [0.158, 5.512, 2.56], [4.416, 10.85, 1.628], [3.176, 2.739, 1.603], [2.912, 5.391, 6.093], [9.363, 2.201, 2.473], [1.942, 7.595, 7.387], [1.787, 10.923, 12.214], [14.502, 0.854, 1.712], [1.835, 3.418, 7.745], [12.943, 2.911, 0.825], [1.858, 7.474, 3.553], [9.023, 11.393, 2.967], [4.2, 0.997, 9.455], [0.959, 6.328, 13.26], [9.289, 13.967, 11.501], [5.382, 10.202, 5.886], [9.631, 2.265, 9.015], [13.886, 8.753, 11.537], [2.032, 11.042, 7.165], [6.55, 5.765, 0.898], [12.082, 12.737, 14.095], [12.964, 9.526, 6.983], [5.639, 4.033, 8.854]]}}, "notes_on_the_results": {"why_null": "Values of tauc_gap_ev that aren't known to be sound are left out. Values of youngs_modulus_gpa, bulk_modulus_gpa and shear_modulus_gpa that aren't known to be sound are left out."}, "run_times": ["melt and quench on a learned NEP in LAMMPS, and an anneal on PET-MAD-S 1.6, of which only 4 hot melts are used here, 6 runs (97 to 103 atoms): 821 to 1,301 s each on 4 vCPUs (AMD EPYC).", "r²SCAN+rVV10 dynamics in the DFT code, for one of a quench's four stages, 16 runs (97 to 103 atoms): 273 to 456 s each on one H100.", "r²SCAN+rVV10 relaxation, 4 runs (97 to 103 atoms): 722 to 1,427 s each on 8 vCPUs (Intel Xeon).", "r²SCAN optical spectrum and HSE06 levels in the DFT code, 4 runs (97 to 103 atoms): 140 to 273 s each on 16 vCPUs (AMD EPYC, Intel Xeon).", "r²SCAN+rVV10 elastic constants in the DFT code, with the ions' moves proposed by the learned potential PET-MAD-S 1.6, 4 runs (97 to 103 atoms): 315 to 564 s each on 16 vCPUs (AMD EPYC, Intel Xeon).", "r²SCAN response to a field in the DFT code, 4 runs (97 to 103 atoms): 21 to 24 s each on one H100.", "r²SCAN+rVV10 force constants in the DFT code, along moves proposed by the learned potential PET-MAD-S 1.6, 3 runs (97 to 103 atoms): 191 to 221 s each on 16 vCPUs (AMD EPYC, Intel Xeon).", "r²SCAN+rVV10 force constants in the DFT code, with no result: 180 s on 16 vCPUs (AMD EPYC)."]}